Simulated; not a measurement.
{"formula": "C3H11AlOSi", "space_group": "C2/c", "property": "effective masses", "method": {"name": "r²SCAN+rVV10 without spin–orbit coupling or phonons, as the bare bands' conductivity masses, averaged over each edge's carriers at 300 K", "program": "The DFT code and BoltzTraP2 26.3.1", "known_error": "We have no test on bands as narrow as its holes', whose masses depend strongly on the functional, and whose real carriers often hop as small polarons, while in our tests the electrons' masses of 12 semiconductors were 8% off HSE06's."}, "notes": ["A carrier's mass is the harmonic mean over directions.", "The distance to the next band is the least at one k-point, among the states within 0.1 eV of the edge.", "Values are capped at 50 mₑ. A heavier mass is only rough, and the interpolation's noise can make it far too light.", "Coordinates of k are in the reciprocal axes of the conventional cell.", "The remaining notes are on the crystal's structure and ground state.", "The gap in r²SCAN+rVV10 is typically 20 to 30% too narrow, by our tests."], "values": {"electron_mass_mₑ": 0.98, "electron_masses_by_direction_mₑ": {"at 10° from c": 0.61, "at 10° from the normal to the bc plane": 0.99, "along b": 2.4}, "electron_density_of_states_mass_mₑ": 1.1, "effective_density_of_conduction_states_at_300_K_per_cm3": 2.7e+19, "conduction_bottom_at": "Γ", "distance_to_the_next_conduction_band_eV": 0.47, "hole_mass_mₑ": 5.4, "hole_masses_by_direction_mₑ": {"along c": 2.0, "along b": 20, "normal to the bc plane": "over 50"}, "hole_density_of_states_mass_mₑ": 9.2, "effective_density_of_valence_states_at_300_K_per_cm3": 7e+20, "valence_top_at": "near k = (0.22, 0, 0.13)", "distance_to_the_next_valence_band_eV": 0.04}, "structure": {"cell": {"a": 19.071, "b": 7.558, "c": 9.619, "beta": 99.14}, "sites": [["Al", "8f", 0.0052, 0.1253, 0.1105], ["H", "8f", 0.0331, 0.3202, 0.0927], ["H", "8f", 0.0587, 0.1064, 0.291], ["H", "8f", 0.0707, 0.3642, 0.7894], ["H", "8f", 0.1038, 0.1744, 0.8856], ["H", "8f", 0.1127, 0.4463, 0.5078], ["H", "8f", 0.1621, 0.3438, 0.8519], ["H", "8f", 0.155, 0.2901, 0.4124], ["H", "8f", 0.1842, 0.1157, 0.2344], ["H", "8f", 0.2035, 0.3969, 0.5605], ["H", "8f", 0.207, 0.0682, 0.0674], ["H", "8f", 0.249, 0.0472, 0.7174], ["Si", "8f", 0.1288, 0.1655, 0.639], ["C", "8f", 0.1147, 0.2699, 0.8068], ["C", "8f", 0.1519, 0.3397, 0.5178], ["C", "8f", 0.1985, -0.0094, 0.6672], ["O", "8f", 0.0529, 0.0689, 0.5619]], "relaxed_in": "r²SCAN+rVV10", "starting_structure": "a measured one from the Crystallography Open Database"}, "ground_state": {"method": "r²SCAN+rVV10", "program": "dft", "energy_above_hull_meV_per_atom": 81, "magnetic_order": "none"}, "notes_on_the_results": {"notes": ["Holes, whose edge lies at a point near k = (0.22, 0, 0.13): 1.98 mₑ along c, 19.7 along b and 220 normal to the bc plane, with a harmonic mean of 5.36. Their density-of-states mass, with all bands and valleys, is 9.23 mₑ. At the edge's own wavevector, the next band lies 0.20 eV lower. Among the states within 0.1 eV of the edge, that vertical distance falls to about 0.04 eV.", "The remaining notes are on the crystal's structure and ground state.", "Its volume ends 7% smaller than in the measured structure from which it began. The calculation leaves out thermal and zero-point expansion."]}, "run_times": {"this_property": ["r²SCAN+rVV10 single point with band energies, 7 runs (68 atoms, 15 k-points): from 9 s (bands at 1 k-point) to 48 s (bands at 258 k-points) on 16 vCPUs (AMD EPYC), summing to 3.6 min.", "BoltzTraP2, band interpolation and Boltzmann transport (68 atoms, 6 bands, 746 irreducible k-points): 19 s on 4 vCPUs (AMD EPYC).", "Together these used 60 vCPU-minutes."]}}